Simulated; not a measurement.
{"formula": "FeRuSi2", "space_group": "P4/mmm", "property": "electric field gradients and quadrupole couplings", "method": {"name": "r²SCAN", "program": "dft", "known_error": "In our tests on 74 crystals, none a known magnet or with a U, 83 quadrupole couplings lay typically 10% from the measured ones, but small ones can be far off, and in four salts with nearly degenerate d orbitals Fe's Mössbauer splittings were mostly 1.6 to 3 times too large."}, "notes": ["The gradients are for atoms at rest. Vzz is the tensor's principal value of largest size. A coupling is the size of eQVzz/h, for the isotope's tabulated quadrupole moment Q (Stone, IAEA, INDC(NDS)-0833, 2021).", "The gradients are those of the magnetic state, whose order, uneven filling of the orbitals or slight distortion can give a site a gradient or an asymmetry that the structure's symmetry forbids. Where it makes a site's atoms differ, the largest is given. An NQR line leaves out the hyperfine field of that order, which would split it.", "The remaining notes are on the crystal's structure and ground state.", "r²SCAN puts the magnetic metals Cr, Fe and Co too low in energy beside many of their compounds, so one that has been made can seem unstable, most of all where that element is among its competing phases.", "r²SCAN can give a metal moments that are too large, or that the real one lacks, and can choose the wrong order."], "caution": "Some of these results are doubtful; see the notes after them.", "values": {"sites": {"Fe": {"Vzz_1e21_V_per_m2": -2.59, "asymmetry": 0.73}, "Ru": {"Vzz_1e21_V_per_m2": -2.67, "asymmetry": 0.65, "Vzz_axis": "at right angles to c", "isotope": "101Ru", "quadrupole_coupling_size_MHz": 29.7, "highest_NQR_line_MHz": 8.32}, "Si": {"Vzz_1e21_V_per_m2": 0.13, "asymmetry": 0.47}}}, "structure": {"cell": {"a": 2.839, "c": 5.633}, "sites": [["Fe", "1a", 0, 0, 0], ["Ru", "1b", 0, 0, 0.5], ["Si", "2h", 0.5, 0.5, 0.2353]], "relaxed_in": "r²SCAN", "starting_structure": "a calculated one from the Alexandria database"}, "ground_state": {"method": "r²SCAN", "program": "dft", "energy_above_hull_meV_per_atom": 60, "magnetic_order": "antiferromagnetic"}, "notes_on_the_results": {"notes": ["By Löwdin's projections, Ru's d orbitals hold 7.62 electrons, and dxy + dx²−y² − (dxz + dyz)/2 − dz² is −0.04, with z along the axis of Vzz. These counts move charge from anions to cations, so they compare only between sites with like neighbours, and to about 0.03 electron. A positive imbalance makes Vzz more positive, but uneven p orbitals, which aren't counted, often outweigh it.", "At Fe and Si, a coarser mesh of k-points may change the gradient by up to a quarter, or by 0.04 × 10²¹ V/m² where it is small.", "The remaining notes are on the crystal's structure and ground state.", "In its magnetic order, a distortion strains the crystal by up to 0.5%, which is averaged out in the structure that is given."]}, "run_times": {"this_property": ["r²SCAN single point with electric field gradients, 2 runs (8 atoms, spin-polarised): 35 s (1,920 k-points) and 78 s (4,320 k-points) on 16 vCPUs (AMD EPYC).", "r²SCAN single point (8 atoms, 980 k-points, spin-polarised): 34 s on 16 vCPUs (AMD EPYC).", "Together these used 39 vCPU-minutes."]}}